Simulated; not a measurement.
{"formula": "ErPdPb", "space_group": "P-62m", "property": "electric field gradients and quadrupole couplings", "method": {"name": "r²SCAN", "program": "our DFT code", "known_error": "In our tests on 74 crystals, 83 quadrupole couplings of various elements lay typically 10% from the measured ones, and within 25% four times in five, though small ones can be far off."}, "notes": ["The gradients are for atoms at rest. Vzz is the tensor's principal value of largest size. A coupling is the size of eQVzz/h, for the isotope's tabulated quadrupole moment Q (Stone, IAEA, INDC(NDS)-0833, 2021). A site's number counts its element's sites in the structure's order.", "Spin–orbit coupling is left out, which can move the gradients at and beside Pb. In our tests it moved some heavy elements' by next to nothing, and Bi's in Bi₂Se₃ by over half.", "We haven't compared a gradient at Pb with measurement, so the known error doesn't cover it.", "In our tests on five metals of lanthanides with 4f in the core, each relaxed in both codes, our DFT code's and VASP's gradients at atoms other than the lanthanide and Pt differed by up to a quarter, and small ones and their asymmetries by more.", "Any hyperfine field from the 4f moments of Er is left out.", "The remaining notes are on the crystal's structure and ground state.", "Er is calculated as trivalent, with its 4f electrons held in the core, so their moment and levels are left out. Its PAW file is pslibrary's, regenerated with an added f projector that was set by agreement with VASP.", "The ground state's values with spin–orbit coupling are our DFT code's without it, plus the changes that VASP finds in r²SCAN, since our DFT code can't add it with our PAW files that hold 4f electrons in the core."], "caution": "Some of these results are doubtful; see the notes after them.", "structure": {"cell": {"a": 7.774, "c": 3.796}, "sites": [["Er", "3f", 0.3972, 0, 0], ["Pd", "1a", 0, 0, 0], ["Pd", "2d", "1/3", "2/3", 0.5], ["Pb", "3g", 0.73, 0, 0.5]], "relaxed_in": "r²SCAN", "starting_structure": "a calculated one from the Materials Project"}, "values": {"sites": {"Er": {"Vzz_1e21_V_per_m2": null}, "Pd1": {"Vzz_1e21_V_per_m2": 5.13, "asymmetry": 0.0, "Vzz_axis": "along c", "isotope": "105Pd", "quadrupole_coupling_size_MHz": 81.9, "highest_NQR_line_MHz": 24.6}, "Pd2": {"Vzz_1e21_V_per_m2": 6.75, "asymmetry": 0.0, "Vzz_axis": "along c", "isotope": "105Pd", "quadrupole_coupling_size_MHz": 108, "highest_NQR_line_MHz": 32.3}, "Pb": {"Vzz_1e21_V_per_m2": -21.4, "asymmetry": 0.43}}}, "ground_state": {"method": "r²SCAN", "program": "our DFT code", "energy_above_hull_meV_per_atom": 0, "magnetic_order_without_4f_moments": "none"}, "notes_on_the_results": {"notes": ["In 10²¹ V/m², Vzz comes out as −5.72 (asymmetry 0.35) at Er. That isn't given as a value, since the 4f electrons are frozen as a round shell, which leaves out their own gradient.", "At Pd1, a coarser mesh of k-points changes the gradient by 13%.", "By Löwdin's projections, Pd1's d orbitals hold 9.30 electrons, and dxy + dx²−y² − (dxz + dyz)/2 − dz² is +0.02, with z along the axis of Vzz; Pd2's d orbitals hold 9.32 electrons, and dxy + dx²−y² − (dxz + dyz)/2 − dz² is −0.03, with z along the axis of Vzz. These counts move charge from anions to cations, so they compare only between sites with like neighbours, and to about 0.03 electron. A positive imbalance makes Vzz more positive, but uneven p orbitals, which aren't counted, often outweigh it.", "The gradient at Pd1 and Pd2 is what is left of large parts that cancel. In our repeats of gradients over 0.3 × 10²¹ V/m² that passed our other checks, our DFT code's and VASP's sizes differed by over a quarter at 3 of 36 sites of Pd and 12 of 55 of Pt.", "At Pb, a coarser mesh of k-points may change the gradient by up to a quarter, or by 0.04 × 10²¹ V/m² where it is small.", "The remaining notes are on the crystal's structure and ground state.", "Learned potentials relaxed some other structures of this formula and put them higher, and DFT didn't calculate them, so one may still be lower."]}, "run_times": {"this_property": ["Our DFT code, r²SCAN single point with electric field gradients (9 atoms, 2,662 k-points): 30 s on 16 vCPUs (AMD EPYC).", "Our DFT code, r²SCAN single point with electric field gradients (9 atoms, 1,088 k-points): 50 s on 4 vCPUs (AMD EPYC).", "Our DFT code, r²SCAN single point (9 atoms, 637 k-points): 71 s on 4 vCPUs (AMD EPYC).", "Together these used 16 vCPU-minutes."]}}